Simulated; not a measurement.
{"formula": "Cr5FeRh6", "space_group": "Immm", "property": "electric field gradients and quadrupole couplings", "method": {"name": "r²SCAN", "program": "dft", "known_error": "In our tests on 74 crystals, none a known magnet or with a U, 83 quadrupole couplings lay typically 10% from the measured ones, but small ones can be far off, and in four salts with nearly degenerate d orbitals Fe's Mössbauer splittings were mostly 1.6 to 3 times too large."}, "notes": ["The gradients are for atoms at rest. Vzz is the tensor's principal value of largest size. A coupling is the size of eQVzz/h, for the isotope's tabulated quadrupole moment Q (Stone, IAEA, INDC(NDS)-0833, 2021). A site's number counts its element's sites in the structure's order.", "The gradients are those of the magnetic state, whose order, uneven filling of the orbitals or slight distortion can give a site a gradient or an asymmetry that the structure's symmetry forbids. Where it makes a site's atoms differ, the largest is given. An NQR line leaves out the hyperfine field of that order, which would split it.", "The remaining notes are on the crystal's structure and ground state.", "r²SCAN puts the magnetic metals Cr, Fe and Co too low in energy beside many of their compounds, so one that has been made can seem unstable, most of all where that element is among its competing phases.", "r²SCAN can give a metal moments that are too large, or that the real one lacks, and can choose the wrong order.", "r²SCAN's large moments on Cr made several metals' volumes over 5% too large in our tests."], "caution": "Some of these results are doubtful; see the notes after them.", "structure": {"cell": {"a": 3.843, "b": 7.283, "c": 11.548}, "sites": [["Cr", "2a", 0, 0, 0], ["Cr", "4i", 0, 0, 0.3306], ["Cr", "4j", 0.5, 0, 0.1644], ["Fe", "2d", 0.5, 0, 0.5], ["Rh", "4h", 0, 0.2441, 0.5], ["Rh", "8l", 0, 0.2528, 0.1656]], "relaxed_in": "r²SCAN", "starting_structure": "a calculated one from the Alexandria database"}, "values": {"sites": {"Cr1": {"Vzz_1e21_V_per_m2": 0.64, "asymmetry": 0.88, "Vzz_axis": "along a", "isotope": "53Cr", "quadrupole_coupling_size_MHz": 2.32, "highest_NQR_line_MHz": 1.3}, "Cr2": {"Vzz_1e21_V_per_m2": -0.79, "asymmetry": 0.34, "Vzz_axis": "along b", "isotope": "53Cr", "quadrupole_coupling_size_MHz": 2.85, "highest_NQR_line_MHz": 1.45}, "Cr3": {"Vzz_1e21_V_per_m2": -0.74, "asymmetry": 0.02, "Vzz_axis": "along b", "isotope": "53Cr", "quadrupole_coupling_size_MHz": 2.7, "highest_NQR_line_MHz": 1.35}, "Fe": {"Vzz_1e21_V_per_m2": -1.39, "asymmetry": 0.86}, "Rh1": {"Vzz_1e21_V_per_m2": 2.65, "asymmetry": 0.22}, "Rh2": {"Vzz_1e21_V_per_m2": 2.79, "asymmetry": 0.12}}}, "ground_state": {"method": "r²SCAN", "program": "dft", "energy_above_hull_meV_per_atom": 4, "magnetic_order": "antiferromagnetic"}, "notes_on_the_results": {"notes": ["At Cr1, a coarser mesh of k-points changes the gradient by 7%.", "At Cr2, a coarser mesh of k-points changes the gradient by 6%.", "By Löwdin's projections, Cr1's d orbitals hold 4.96 electrons, and dxy + dx²−y² − (dxz + dyz)/2 − dz² is 0.00, with z along the axis of Vzz; Cr2's d orbitals hold 4.96 electrons, and dxy + dx²−y² − (dxz + dyz)/2 − dz² is +0.02, with z along the axis of Vzz; Cr3's d orbitals hold 4.93 electrons, and dxy + dx²−y² − (dxz + dyz)/2 − dz² is +0.04, with z along the axis of Vzz. These counts move charge from anions to cations, so they compare only between sites with like neighbours, and to about 0.03 electron. A positive imbalance makes Vzz more positive, but uneven p orbitals, which aren't counted, often outweigh it.", "At Fe, Rh1 and Rh2, a coarser mesh of k-points may change the gradient by up to a quarter, or by 0.04 × 10²¹ V/m² where it is small.", "Where the asymmetry is near 1, Vzz's sign and axis say little."]}, "run_times": {"this_property": ["r²SCAN single point with electric field gradients, 2 runs (24 atoms, spin-polarised): 2.2 min (270 k-points) and 3.0 min (576 k-points) on 16 vCPUs (AMD EPYC).", "r²SCAN single point (24 atoms, 270 k-points, spin-polarised): 2.5 min on 16 vCPUs (AMD EPYC).", "Together these used 2.0 vCPU-hours."]}}